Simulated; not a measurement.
{"formula": "CoSi", "space_group": "P2_13", "property": "the elastic constants, and the bulk, shear and Young's moduli, in HSE06+D3", "method": {"name": "small strains in HSE06, starting from the crystal as relaxed in HSE06+D3", "program": "dft", "run_in": "HSE06+D3", "in_general": "The crystal is relaxed in HSE06, with D3 dispersion if its ground state is in HSE06+D3 or has layers, chains or molecules, and strained slightly along each independent direction, in its magnetic order. Each cell's atoms are relaxed on a coarse k-mesh, and r²SCAN's change of stress on a fine one corrects for that, except in magnetic, correlated or nearly gapless insulators. The moduli are Hill's means at 0 K. The DFT code relaxes the crystal and each strained cell's atoms, and gives the stresses. Our own scripts combine them and fit the constants.", "caveats": ["Those differ slightly, which adds to the error of any difference between the runs, and can by itself fail a check."]}, "caution": "Some of these results are doubtful; see the notes after them.", "structure": {"cell": {"a": 4.383}, "sites": [["Co", "4a", 0.1102, 0.1102, 0.1102], ["Si", "4a", 0.4059, 0.4059, 0.4059]], "relaxed_in": "HSE06+D3", "starting_structure": "a measured one from the Crystallography Open Database"}, "values": {"bulk_modulus_in_HSE06+D3_in_GPa": null, "shear_modulus_in_HSE06+D3_in_GPa": null, "Young's_modulus_in_HSE06+D3_in_GPa": null}, "notes_on_the_results": {"notes": ["There are no reliable elastic constants in HSE06+D3. A strained cell lies 56.1 meV per atom lower than it would if its stress were linear in the strain, so the stresses give no reliable elastic constants. That can happen where a strain lets an open shell's orbitals or spins settle into another state, or where the crystal is near an instability.", "A linear fit to the stresses all the same gives, in GPa, C₁₁ = 249, C₁₂ = −47.1, C₄₄ = 140 (atoms relaxed under strains of about 2%). Hill's mean of those gives a bulk modulus of 51.7 GPa and a shear modulus of 143 GPa. These numbers may be far off, and don't count as results."]}, "run_times": {"this_calculation": ["r²SCAN+rVV10 relaxation in a fixed cell for the elastic constants, 6 runs (8 atoms, 16×16×16 k-mesh, spin-polarised, 5 steps): 2.9 to 20 min each on 16 vCPUs, summing to 54 min.", "HSE06+D3 relaxation in a fixed cell for the elastic constants, 4 runs (8 atoms, 128 k-points, spin-polarised): from 2.7 min (5 steps) to 17 min (6 steps) on 16 vCPUs, summing to 38 min.", "HSE06+D3 relaxation in a fixed cell for the elastic constants, with its SCF unconverged, 2 runs (8 atoms, 128 k-points, spin-polarised): 23 to 51 s each on 16 vCPUs.", "r²SCAN+rVV10 single point for the elastic constants, 9 runs (8 atoms): from 12 s (128 k-points) to 50 s (250 k-points, spin-polarised) on 4 vCPUs (Intel Xeon), summing to 5.7 min.", "r²SCAN+rVV10 single point for the elastic constants, 5 runs (8 atoms, 16×16×16 k-mesh): from 10 s to 8.0 min (spin-polarised) on 16 vCPUs, summing to 25 min.", "HSE06+D3 single point for the elastic constants, 2 runs (8 atoms, 250 k-points, spin-polarised): 7.1 to 10 min each on 16 vCPUs.", "Together these used 37 vCPU-hours."]}}